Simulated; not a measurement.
{"formula": "Sr3EuCl8", "space_group": "I4/mmm", "property": "Bader charges", "method": {"name": "r²SCAN+rVV10, with Bader's analysis of the density", "program": "our DFT code", "known_error": "In our tests on over 100 crystals, our DFT code's and VASP's mean charges of an element differed by 0.01 e in the median, and by about 0.3 e at most, in perchlorates, where our DFT code's match a calculation with all the electrons."}, "notes": ["A Bader charge is not an oxidation state: in a salt it's usually smaller, and in an alloy it also counts how the atoms share the space.", "Our own script averages the atoms' charges, and gives any maximum of the density on a bond between two like atoms of a non-metal or metalloid to those atoms.", "The remaining notes are on the crystal's structure and ground state.", "r²SCAN can make the volume of a compound of divalent Eu 5% too small.", "r²SCAN puts europium's filled 4f states too high, so the real gap may be much wider than r²SCAN's.", "r²SCAN+rVV10 can choose the wrong magnetic order, or give one to a crystal that really has none."], "caution": "The crystal's structure or ground state is in some doubt; see the notes after the results.", "structure": {"cell": {"a": 6.938, "c": 13.875}, "sites": [["Sr", "2a", 0, 0, 0], ["Sr", "4d", 0, 0.5, 0.25], ["Eu", "2b", 0, 0, 0.5], ["Cl", "16m", 0.2493, 0.2493, 0.3753]], "relaxed_in": "r²SCAN+rVV10", "starting_structure": "a calculated one, made by putting other elements into a structure from the Materials Project or the Crystallography Open Database and relaxing it with the learned potential PET-OMat"}, "values": {"mean_charges_e": {"Sr": 1.65, "Eu": 1.61, "Cl": -0.82}, "mean_basin_volumes_Å3": {"Sr": 18.5, "Eu": 20.3, "Cl": 31.3}}, "ground_state": {"method": "r²SCAN+rVV10", "program": "our DFT code", "energy_above_hull_meV_per_atom": 13, "magnetic_order": "ferromagnetic", "kind_of_order_is_decided_in_this_method": false}, "notes_on_the_results": {"notes": ["The basins leave out 2% of the cell, where the density is under 0.001 electrons per bohr³.", "The remaining notes are on the crystal's structure and ground state.", "The magnetic order is undecided, since the lowest states are too close to rank with confidence.", "The gap depends on the order: in r²SCAN+rVV10 and on the same k-points, another state, with opposed spins and no net moment, has a gap that is 0.08 eV wider."]}, "run_times": {"this_property": ["Our DFT code, r²SCAN+rVV10 single point with Bader charges (12 atoms, 128 k-points, spin-polarised): 34 s on 16 vCPUs (Intel Xeon)."]}}